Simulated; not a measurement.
{"material": "P2₁/m Nb₂Se₃(10-1) on I4/mmm TiH₂(101)", "family": "joints between two conductors", "design": {"substrate": "TiH2", "film": "Nb2Se3", "fit": 1}, "method": "One abrupt interface between two stoichiometric slabs in vacuum, at 0 K, with the film strained to the substrate. Indices are on the axes of each space group's standard setting. Each crystal was relaxed beforehand in r²SCAN+rVV10 in VASP. The learned potential PET-MAD ranked its faces and endings, and with D3 chose the arrangement, and but for magnetic metals and some other magnets set the film's thinning and inner displacements and each slab's far face, which DFT holds as they are. r²SCAN+rVV10 in our DFT code (PAW, 480 eV, dipole correction) relaxed up to 6 Å on each side of the interface, and the same atoms of each slab alone, for up to three pairs of endings. The values are those of the pair with the highest work of separation less the cost of its two cuts, which is the potential's less what the bare slabs gain in DFT.", "check_against_measurements": {"summary": "The works were compared with published values for 30 pairs. The 6 pairs of solid elements, whose values rest on estimated surface energies, were 0.27 J/m² off (root mean square), but the 24 of a metal on a carbide, nitride or boride, mostly measured as liquid drops and then raised by 28% (the median by which the solid metals' calculated surface energies exceed their liquids' measured surface tensions), were 1.3 J/m² too high on average, and their differences hardly beat predicting none (1.15 against 1.26 J/m²). The work functions of 41 faces, nearly all of elements, were 0.31 eV off, and 0.11 eV too low on average. Works between other compounds, and the distance, are unchecked. About a fifth of the library was added after this comparison: most of its magnets, ordered alloys and semimetals, every crystal of over 24 atoms, and those with Pr, Nd or a noble gas.", "properties": {"work of separation": {"bar": "missed, with an error in a change of 1.18 J/m², against a bar of 0.45 and 1.44 for predicting no change", "least_change_taken_as_resolved": "1.45 J/m²"}, "contact potential": {"bar": "missed, with an error in a change of 0.41 eV, against a bar of 0.30 and 0.82 for predicting no change", "least_change_taken_as_resolved": "0.45 eV"}}}, "warnings": ["Nothing tests how far the two crystals would react in time, or whether this interface could be grown. Other faces, endings or oxygen contents can give very different values."], "substrate": {"formula": "TiH2", "space_group": "I4/mmm", "lattice_lengths_A": [3.194, 3.194, 4.168], "face": "(101)", "cells_in_the_ending": 1, "outer_planes_before_relaxing": "H, Ti at 0.6 Å, H at 1.3 Å, H at 2.5 Å", "on_the_relaxed_bare_face": "each element's outermost atom lies at a depth of 0.0 Å for H and 0.8 Å for Ti", "bare_work_function_eV": 4.14}, "film": {"formula": "Nb2Se3", "space_group": "P2_1/m", "lattice_lengths_A": [6.554, 3.453, 9.237], "face": "(10-1)", "cells_in_the_ending": 1, "outer_planes_before_relaxing": "Se₂, NbSe at 0.6 Å, Nb₂ at 1.8 Å, NbSe at 3.1 Å", "on_the_relaxed_bare_face": "each element's outermost atom lies at a depth of 0.0 Å for Se and 0.9 Å for Nb", "note": "The lattice lengths are the unstrained crystal's, and the bare levels the strained film's.", "bare_work_function_eV": 4.84}, "fit": "3 cells of Nb₂Se₃(10-1) on 12 of TiH₂(101), with [101] along [010], in 100.6 Å² and 204 atoms; the film is strained by +1.4% and −3.8% in the plane and +0.9% along its normal", "values": {"work_of_separation_J_per_m2": 0.77, "shortest_distance_across_A": 2.31, "contact_potential_eV": 0.7}, "standard_errors": {}, "definitions": {"work_of_separation_J_per_m2": "The energy to part the interface into two relaxed slabs, with the film still strained.", "shortest_distance_across_A": "The shortest distance between an atom of the substrate and one of the film.", "contact_potential_eV": "The film's work function less the substrate's, on the bare faces that join."}, "search": ["the learned potential PET-MAD, with D3's dispersion, relaxed 32 placings, and has a work of separation of 0.95 J/m² for this one", "TiH₂ ends, before relaxing and in one cell of its face, in H, Ti at 0.6 Å, H at 1.3 Å, H at 2.5 Å", "Nb₂Se₃ ends, before relaxing and in one cell of its face, in Se₂, NbSe at 0.6 Å, Nb₂ at 1.8 Å, NbSe at 3.1 Å"], "other_endings": [], "bonding": "shortest distance across 2.31 Å (Nb–H, the film's atom first); contacts within 1.17 times their covalent radii and 0.7 Å of both atoms' shortest: Se–Ti 8.0 per nm² at 2.66–2.96 Å, Nb–Ti 2.0 per nm² at 3.65–3.67 Å", "structure": {"cell_A": [[-4.979, -8.186, 0.0], [8.972, -5.457, 0.0], [0.0, 0.0, 33.6]], "symbols": "H Ti H H Ti H H Ti H H Ti H H Ti H H Ti H H Ti H H Ti H H Ti H H Ti H H Ti H H Ti H H Ti H H Ti H H Ti H H Ti H H Ti H H Ti H H Ti H H Ti H H Ti H H Ti H H Ti H H Ti H H Ti H H Ti H H Ti H H Ti H H Ti H H Ti H H Ti H H Ti H H Ti H H Ti H H Ti H H Ti H H Ti H H Ti H H Ti H H Ti H H Ti H H Ti H H Ti H H Ti H H Ti H H Ti H H Ti H H Ti H Se Se Se Nb Nb Nb Nb Se Se Se Se Se Se Nb Nb Nb Nb Se Se Se Se Se Se Nb Nb Nb Nb Se Se Se Se Se Se Nb Nb Nb Nb Se Se Se Se Se Se Nb Nb Nb Nb Se Se Se Se Se Se Nb Nb Nb Nb Se Se Se", "substrate_atoms": 144, "positions_from_the_learned_potential_A": [[-1.39, -6.64, 6.64], [-2.9, -5.73, 7.42], [0.05, -7.52, 8.01], [-2.97, -5.68, 9.26], [-0.01, -7.47, 9.92], [-1.55, -6.54, 10.53], [-0.09, -7.45, 11.81], [-1.62, -6.51, 12.41], [-3.13, -5.56, 13.03], [-1.65, -6.51, 14.32], [-1.83, -8.28, 15.02], [-0.25, -7.41, 15.36], [6.16, -9.37, 6.64], [4.66, -8.45, 7.42], [-1.36, -4.79, 8.01], [4.59, -8.41, 9.26], [-1.43, -4.75, 9.92], [6.01, -9.27, 10.53], [-1.48, -4.7, 11.81], [5.95, -9.22, 12.39], [4.41, -8.29, 13.0], [5.88, -9.17, 14.28], [-3.11, -5.47, 14.92], [-1.49, -4.63, 15.32], [3.09, -9.37, 6.64], [1.58, -8.45, 7.42], [4.54, -10.25, 8.01], [1.52, -8.41, 9.26], [4.47, -10.2, 9.92], [2.94, -9.27, 10.53], [4.4, -10.14, 11.8], [2.86, -9.23, 12.41], [1.34, -8.29, 13.03], [2.81, -9.23, 14.3], [2.76, -11.04, 15.0], [4.3, -10.05, 15.49], [1.68, -6.64, 6.64], [0.17, -5.73, 7.42], [3.12, -7.52, 8.01], [0.11, -5.68, 9.26], [3.06, -7.47, 9.92], [1.53, -6.54, 10.53], [3.0, -7.43, 11.8], [1.47, -6.49, 12.38], [-0.06, -5.56, 12.99], [1.48, -6.47, 14.26], [1.3, -8.27, 14.88], [2.82, -7.24, 15.31], [0.27, -3.91, 6.64], [-1.24, -3.0, 7.42], [1.71, -4.79, 8.01], [-1.31, -2.95, 9.26], [1.65, -4.75, 9.92], [0.11, -3.81, 10.53], [1.6, -4.68, 11.81], [0.07, -3.75, 12.41], [-1.47, -2.83, 13.01], [0.05, -3.74, 14.31], [-0.03, -5.62, 14.86], [1.46, -4.61, 15.47], [7.82, -6.64, 6.64], [6.32, -5.73, 7.42], [0.3, -2.06, 8.01], [6.25, -5.68, 9.26], [0.23, -2.02, 9.92], [7.67, -6.54, 10.53], [0.16, -1.95, 11.81], [7.57, -6.47, 12.38], [6.07, -5.56, 13.1], [7.57, -6.47, 14.26], [-1.51, -2.82, 14.86], [-0.0, -1.78, 15.27], [4.75, -6.64, 6.64], [3.24, -5.73, 7.42], [6.2, -7.52, 8.01], [3.18, -5.68, 9.26], [6.13, -7.47, 9.92], [4.6, -6.54, 10.53], [6.05, -7.43, 11.8], [4.53, -6.47, 12.41], [3.01, -5.54, 13.01], [4.51, -6.45, 14.31], [4.28, -8.25, 14.87], [5.89, -7.43, 15.3], [3.34, -3.91, 6.64], [1.83, -3.0, 7.42], [4.78, -4.79, 8.01], [1.77, -2.95, 9.26], [4.72, -4.75, 9.92], [3.19, -3.81, 10.53], [4.64, -4.67, 11.82], [3.13, -3.73, 12.47], [1.59, -2.82, 13.11], [3.1, -3.6, 14.41], [3.02, -5.44, 14.88], [4.61, -4.62, 15.22], [1.92, -1.19, 6.64], [0.42, -0.27, 7.42], [3.37, -2.06, 8.01], [0.35, -0.22, 9.26], [3.31, -2.02, 9.92], [1.77, -1.09, 10.53], [-1.73, -10.15, 11.82], [-3.25, -9.23, 12.41], [-4.8, -8.29, 12.93], [-3.28, -9.21, 14.32], [1.52, -2.77, 15.04], [3.05, -1.91, 15.99], [4.5, -12.1, 6.64], [3.0, -11.18, 7.42], [-3.02, -7.52, 8.01], [2.93, -11.14, 9.26], [-3.09, -7.47, 9.92], [4.35, -12.0, 10.53], [-3.17, -7.43, 11.81], [4.27, -11.92, 12.39], [2.75, -11.01, 13.1], [4.29, -11.85, 14.28], [-4.8, -8.21, 14.74], [-3.33, -7.27, 15.44], [6.41, -3.91, 6.64], [4.9, -3.0, 7.42], [7.86, -4.79, 8.01], [4.84, -2.95, 9.26], [7.79, -4.75, 9.92], [6.26, -3.81, 10.53], [2.71, -12.85, 11.81], [1.18, -11.93, 12.49], [-0.31, -11.02, 13.25], [1.19, -11.92, 14.41], [6.11, -5.6, 15.02], [2.7, -12.85, 15.48], [0.02, -9.37, 6.64], [-1.49, -8.45, 7.42], [1.46, -10.25, 8.01], [-1.55, -8.41, 9.26], [1.4, -10.2, 9.92], [-0.13, -9.27, 10.53], [1.31, -10.16, 11.82], [-0.21, -9.24, 12.47], [-1.73, -8.3, 13.12], [-0.29, -9.25, 14.42], [-0.3, -10.97, 15.25], [1.31, -10.04, 15.49], [-2.04, -3.68, 26.87], [7.07, -5.54, 26.96], [-3.9, -6.74, 26.52], [4.51, -9.76, 26.03], [6.12, -7.12, 25.23], [-0.14, -0.56, 25.13], [-3.53, -6.13, 23.97], [4.91, -9.11, 23.65], [-1.11, -2.16, 23.45], [2.95, -12.32, 23.26], [-3.46, -6.02, 21.06], [5.62, -7.94, 20.93], [-0.42, -1.03, 20.62], [3.02, -12.2, 20.29], [4.63, -9.55, 19.28], [-1.63, -3.0, 19.12], [0.02, -0.32, 18.25], [3.42, -11.52, 17.77], [-2.65, -4.61, 17.44], [6.53, -6.43, 17.49], [3.95, -7.32, 26.87], [4.08, -3.73, 26.96], [2.09, -10.38, 26.52], [1.52, -7.95, 26.03], [3.13, -5.3, 25.23], [5.84, -4.19, 25.13], [2.45, -9.77, 23.97], [1.92, -7.29, 23.65], [4.87, -5.8, 23.45], [-0.04, -10.5, 23.26], [2.51, -9.64, 21.03], [2.62, -6.15, 20.94], [5.56, -4.65, 20.58], [0.02, -10.39, 20.27], [1.66, -7.69, 19.18], [4.36, -6.62, 19.17], [5.94, -3.96, 18.14], [0.43, -9.68, 17.82], [3.5, -8.22, 17.42], [3.46, -4.72, 17.45], [0.96, -5.5, 26.87], [1.09, -1.91, 26.96], [-0.9, -8.56, 26.52], [-1.47, -6.13, 26.03], [0.14, -3.48, 25.23], [2.85, -2.37, 25.13], [-0.54, -7.95, 23.97], [-1.07, -5.47, 23.65], [1.88, -3.98, 23.45], [-3.03, -8.68, 23.26], [-0.45, -7.83, 21.02], [-0.39, -4.28, 20.94], [2.58, -2.84, 20.6], [-2.96, -8.57, 20.3], [-1.34, -5.89, 19.25], [1.38, -4.79, 19.19], [2.97, -2.17, 18.14], [-2.53, -7.87, 17.81], [0.42, -6.26, 17.41], [0.52, -2.85, 17.49]], "relaxed_positions_A": [[-1.39, -6.64, 6.64], [-2.9, -5.73, 7.42], [0.05, -7.52, 8.01], [-2.97, -5.68, 9.26], [-0.01, -7.47, 9.92], [-1.55, -6.54, 10.53], [-0.13, -7.41, 11.82], [-1.65, -6.48, 12.46], [-3.18, -5.53, 13.08], [-1.73, -6.45, 14.41], [-1.95, -8.2, 15.14], [-0.33, -7.37, 15.55], [6.16, -9.37, 6.64], [4.66, -8.45, 7.42], [-1.36, -4.79, 8.01], [4.59, -8.41, 9.26], [-1.43, -4.75, 9.92], [6.01, -9.27, 10.53], [-1.52, -4.68, 11.82], [5.88, -9.19, 12.42], [4.35, -8.26, 13.07], [5.79, -9.13, 14.34], [-3.19, -5.44, 14.99], [-1.61, -4.53, 15.48], [3.09, -9.37, 6.64], [1.58, -8.45, 7.42], [4.54, -10.25, 8.01], [1.52, -8.41, 9.26], [4.47, -10.2, 9.92], [2.94, -9.27, 10.53], [4.35, -10.11, 11.81], [2.81, -9.19, 12.43], [1.28, -8.26, 13.04], [2.72, -9.18, 14.36], [2.65, -10.98, 15.06], [4.21, -10.01, 15.6], [1.68, -6.64, 6.64], [0.17, -5.73, 7.42], [3.12, -7.52, 8.01], [0.11, -5.68, 9.26], [3.06, -7.47, 9.92], [1.53, -6.54, 10.53], [2.95, -7.39, 11.81], [1.41, -6.45, 12.43], [-0.11, -5.53, 13.09], [1.37, -6.4, 14.35], [1.17, -8.22, 14.87], [2.7, -7.22, 15.5], [0.27, -3.91, 6.64], [-1.24, -3.0, 7.42], [1.71, -4.79, 8.01], [-1.31, -2.95, 9.26], [1.65, -4.75, 9.92], [0.11, -3.81, 10.53], [1.56, -4.66, 11.82], [0.03, -3.73, 12.44], [-1.52, -2.81, 13.0], [-0.02, -3.69, 14.38], [-0.15, -5.55, 15.01], [1.39, -4.57, 15.63], [7.82, -6.64, 6.64], [6.32, -5.73, 7.42], [0.3, -2.06, 8.01], [6.25, -5.68, 9.26], [0.23, -2.02, 9.92], [7.67, -6.54, 10.53], [0.13, -1.94, 11.81], [7.52, -6.45, 12.39], [6.02, -5.54, 13.11], [7.48, -6.41, 14.29], [-1.6, -2.77, 14.83], [-0.13, -1.7, 15.49], [4.75, -6.64, 6.64], [3.24, -5.73, 7.42], [6.2, -7.52, 8.01], [3.18, -5.68, 9.26], [6.13, -7.47, 9.92], [4.6, -6.54, 10.53], [5.99, -7.4, 11.81], [4.47, -6.44, 12.45], [2.96, -5.51, 13.1], [4.43, -6.4, 14.4], [4.18, -8.18, 14.98], [5.82, -7.39, 15.46], [3.34, -3.91, 6.64], [1.83, -3.0, 7.42], [4.78, -4.79, 8.01], [1.77, -2.95, 9.26], [4.72, -4.75, 9.92], [3.19, -3.81, 10.53], [4.61, -4.65, 11.83], [3.07, -3.71, 12.49], [1.55, -2.8, 13.16], [3.0, -3.59, 14.47], [2.94, -5.4, 15.01], [4.53, -4.57, 15.55], [1.92, -1.19, 6.64], [0.42, -0.27, 7.42], [3.37, -2.06, 8.01], [0.35, -0.22, 9.26], [3.31, -2.02, 9.92], [1.77, -1.09, 10.53], [-1.78, -10.14, 11.84], [-3.3, -9.21, 12.45], [-4.85, -8.26, 12.96], [-3.38, -9.17, 14.39], [1.41, -2.7, 15.18], [3.01, -1.88, 16.03], [4.5, -12.1, 6.64], [3.0, -11.18, 7.42], [-3.02, -7.52, 8.01], [2.93, -11.14, 9.26], [-3.09, -7.47, 9.92], [4.35, -12.0, 10.53], [-3.19, -7.4, 11.82], [4.22, -11.89, 12.41], [2.71, -10.98, 13.12], [4.2, -11.8, 14.33], [-4.92, -8.16, 14.76], [-3.49, -7.23, 15.61], [6.41, -3.91, 6.64], [4.9, -3.0, 7.42], [7.86, -4.79, 8.01], [4.84, -2.95, 9.26], [7.79, -4.75, 9.92], [6.26, -3.81, 10.53], [2.69, -12.84, 11.8], [1.16, -11.92, 12.48], [-0.36, -10.99, 13.19], [1.11, -11.89, 14.41], [6.01, -5.52, 15.09], [2.63, -12.8, 15.62], [0.02, -9.37, 6.64], [-1.49, -8.45, 7.42], [1.46, -10.25, 8.01], [-1.55, -8.41, 9.26], [1.4, -10.2, 9.92], [-0.13, -9.27, 10.53], [1.27, -10.13, 11.82], [-0.28, -9.2, 12.47], [-1.79, -8.27, 13.16], [-0.4, -9.18, 14.44], [-0.37, -10.95, 15.13], [1.18, -9.97, 15.6], [-2.06, -3.64, 27.14], [7.05, -5.5, 27.23], [-3.92, -6.7, 26.78], [4.49, -9.72, 26.29], [6.1, -7.07, 25.49], [-0.16, -0.51, 25.39], [-3.55, -6.09, 24.24], [4.89, -9.06, 23.92], [-1.13, -2.11, 23.71], [2.93, -12.27, 23.52], [-3.48, -5.99, 21.25], [5.61, -7.93, 21.13], [-0.44, -0.96, 20.8], [3.01, -12.13, 20.45], [4.6, -9.56, 19.49], [-1.66, -2.92, 19.27], [0.04, -0.29, 18.4], [3.4, -11.49, 17.88], [-2.7, -4.6, 17.63], [6.51, -6.37, 17.64], [3.93, -7.27, 27.14], [4.06, -3.68, 27.23], [2.07, -10.33, 26.78], [1.5, -7.9, 26.29], [3.11, -5.25, 25.49], [5.82, -4.15, 25.39], [2.43, -9.72, 24.24], [1.9, -7.24, 23.92], [4.85, -5.75, 23.71], [-0.06, -10.45, 23.52], [2.49, -9.6, 21.2], [2.6, -6.14, 21.14], [5.55, -4.59, 20.81], [0.0, -10.32, 20.46], [1.64, -7.69, 19.38], [4.39, -6.56, 19.37], [5.94, -3.93, 18.35], [0.43, -9.65, 18.0], [3.51, -8.16, 17.63], [3.41, -4.71, 17.69], [0.93, -5.45, 27.14], [1.07, -1.86, 27.23], [-0.92, -8.52, 26.78], [-1.49, -6.08, 26.29], [0.12, -3.43, 25.49], [2.83, -2.33, 25.39], [-0.56, -7.91, 24.24], [-1.1, -5.42, 23.92], [1.86, -3.93, 23.71], [-3.05, -8.63, 23.52], [-0.48, -7.78, 21.19], [-0.44, -4.24, 21.12], [2.56, -2.78, 20.8], [-2.97, -8.5, 20.46], [-1.42, -5.88, 19.47], [1.38, -4.74, 19.41], [2.96, -2.13, 18.32], [-2.5, -7.83, 17.94], [0.4, -6.22, 17.62], [0.51, -2.84, 17.68]], "largest_force_eV_per_A": 0.073}, "run_times": ["structure search with the learned potential PET-MAD and D3 (204 atoms): 399 s on 16 vCPUs (AMD EPYC).", "r²SCAN+rVV10 relaxation of a slab in our DFT code, 3 runs (60 to 204 atoms): 77 to 633 s each on 16 vCPUs (AMD EPYC).", "r²SCAN+rVV10 single point of a slab in our DFT code, 3 runs (60 to 204 atoms): 74 to 383 s each on 16 vCPUs (AMD EPYC)."]}